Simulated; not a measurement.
{"formula": "Na4Ti5O12", "space_group": "C2/m", "property": "electric field gradients and quadrupole couplings", "method": {"name": "r²SCAN", "program": "dft", "known_error": "In our tests on 74 crystals, 83 quadrupole couplings of various elements lay typically 10% from the measured ones, and within 25% four times in five, though small ones can be far off."}, "notes": ["The gradients are for atoms at rest. Vzz is the tensor's principal value of largest size. A coupling is the size of eQVzz/h, for the isotope's tabulated quadrupole moment Q (Stone, IAEA, INDC(NDS)-0833, 2021). A site's number counts its element's sites in the structure's order.", "The remaining notes are on the crystal's structure and ground state.", "In a wide-gap oxide of Ti, V, Nb, Ta, Mo or W, the gap in r²SCAN is typically 0 to 15% below the measured edge of absorption, by our tests."], "caution": "Some of these results are doubtful; see the notes after them.", "values": {"sites": {"Na1": {"Vzz_1e21_V_per_m2": 1.93, "asymmetry": 0.75, "Vzz_axis": "at 85° to its shortest bond (to O)", "isotope": "23Na", "quadrupole_coupling_size_MHz": 4.85, "highest_NQR_line_MHz": 2.64}, "Na2": {"Vzz_1e21_V_per_m2": -0.25, "asymmetry": 0.2, "Vzz_axis": "along b", "isotope": "23Na", "quadrupole_coupling_size_MHz": 0.625, "highest_NQR_line_MHz": 0.315}, "Ti1": {"Vzz_1e21_V_per_m2": 3.16, "asymmetry": 0.13, "isotope": "49Ti", "quadrupole_coupling_size_MHz": 18.9, "highest_NQR_line_MHz": 4.04}, "Ti2": {"Vzz_1e21_V_per_m2": -1.93, "asymmetry": 0.95, "isotope": "49Ti", "quadrupole_coupling_size_MHz": 11.5, "highest_NQR_line_MHz": 2.23}, "Ti3": {"Vzz_1e21_V_per_m2": 2.74, "asymmetry": 0.53, "isotope": "49Ti", "quadrupole_coupling_size_MHz": 16.4, "highest_NQR_line_MHz": 3.41}, "O1": {"Vzz_1e21_V_per_m2": -2.01, "asymmetry": 0.44, "isotope": "17O", "quadrupole_coupling_size_MHz": 1.25, "highest_NQR_line_MHz": 0.361}, "O2": {"Vzz_1e21_V_per_m2": -2.02, "asymmetry": 0.71, "isotope": "17O", "quadrupole_coupling_size_MHz": 1.25, "highest_NQR_line_MHz": 0.347}, "O3": {"Vzz_1e21_V_per_m2": -1.32, "asymmetry": 0.61, "isotope": "17O", "quadrupole_coupling_size_MHz": 0.815, "highest_NQR_line_MHz": 0.23}, "O4": {"Vzz_1e21_V_per_m2": -0.59, "asymmetry": 0.02, "isotope": "17O", "quadrupole_coupling_size_MHz": 0.364, "highest_NQR_line_MHz": 0.109}, "O5": {"Vzz_1e21_V_per_m2": -0.84, "asymmetry": 0.91, "isotope": "17O", "quadrupole_coupling_size_MHz": 0.523, "highest_NQR_line_MHz": 0.14}, "O6": {"Vzz_1e21_V_per_m2": -0.59, "asymmetry": 0.52, "isotope": "17O", "quadrupole_coupling_size_MHz": 0.366, "highest_NQR_line_MHz": 0.105}}}, "structure": {"cell": {"a": 26.535, "b": 2.957, "c": 6.245, "beta": 94.55}, "sites": [["Na", "4i", 0.0803, 0, 0.3849], ["Na", "4i", 0.1919, 0, 0.6006], ["Ti", "2a", 0, 0, 0], ["Ti", "4i", 0.2074, 0, 0.1077], ["Ti", "4i", 0.4034, 0, 0.1467], ["O", "4i", 0.0486, 0, 0.7784], ["O", "4i", 0.1351, 0, 0.0127], ["O", "4i", 0.282, 0, 0.1106], ["O", "4i", 0.2932, 0, 0.7004], ["O", "4i", 0.3768, 0, 0.3882], ["O", "4i", 0.4592, 0, 0.8703]], "relaxed_in": "r²SCAN", "starting_structure": "a calculated one from the Open Quantum Materials Database"}, "ground_state": {"method": "r²SCAN", "program": "dft", "energy_above_hull_meV_per_atom": 19, "magnetic_order": "none"}, "notes_on_the_results": {"notes": ["Where the asymmetry is near 1, Vzz's sign and axis say little.", "The remaining notes are on the crystal's structure and ground state.", "The crystal lies 19 meV per atom above another structure of this formula, one from the Materials Project in space group P-3."]}, "run_times": {"this_property": ["r²SCAN single point with electric field gradients (21 atoms, 225 k-points): 8 s on 16 vCPUs (AMD EPYC)."]}}